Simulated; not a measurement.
{"formula": "Y5Rh2In4", "space_group": "Pbam", "property": "surface energy and work function", "of": {"face": "(1 1 0)", "termination": "half a plane of Y, with Y at 0.18 Å beneath it as cut"}, "method": {"name": "r²SCAN on a slab", "program": "dft"}, "notes": ["The cut leaves half of one plane on each side, and a face that ends in a whole plane can have very different values.", "The cut breaks 22.2 Y–In (3.22 to 3.37 Å), 8.3 Y–Y (3.47 to 3.63 Å), 5.6 Y–Rh (2.98 Å), 2.8 In–In (3.27 Å) and 2.8 Rh–In (3.38 Å) bonds per nm², for the two new faces together.", "The slab is bare and stoichiometric. A learned potential (PET-OMat) chose its cut and starting positions, from which r²SCAN relaxed it."], "caution": "Some of these results are doubtful; see the notes after them.", "values": {"surface_energy_J_per_m2": null, "work_function_eV": null}, "structure": {"cell": {"a": 8.023, "b": 18.176, "c": 3.626}, "sites": [["Y", "2a", 0, 0, 0], ["Y", "4g", 0.1157, 0.4124, 0], ["Y", "4g", 0.245, 0.2211, 0], ["Rh", "4h", 0.0196, 0.3052, 0.5], ["In", "4h", 0.0713, 0.8494, 0.5], ["In", "4h", 0.2082, 0.5691, 0.5]], "relaxed_in": "r²SCAN", "starting_structure": "a calculated one from the Materials Cloud three-dimensional crystals database, as copied in the data set Massive Atomic Diversity", "slab": {"atoms": 88, "thickness_A": 14.7, "surface_cell": {"a": 7.25, "b": 19.87, "gamma": 90.0}}}, "ground_state": {"method": "r²SCAN", "program": "dft", "energy_above_hull_meV_per_atom": 0, "magnetic_order": "none"}, "notes_on_the_results": {"notes": ["More than 3.5 Å below the face, neighbouring atoms move 0.5 Å against each other as the slab relaxes, so it may no longer be a piece of this crystal. So its figures are unreliable, and none is given as a value."], "on_the_method": {"known_error": "None applies, since it gives no value."}}, "run_times": {"this_property": ["The learned potential PET-OMat, first guess at the structure, which DFT may not use (22 atoms): 7 s on 4 vCPUs (AMD EPYC).", "The learned potential PET-OMat, screening and relaxations of candidate slabs, 3 runs (at most 112 atoms): from 73 s (1 face) to 2.7 min (14 faces) on 16 vCPUs, summing to 6.1 min.", "r²SCAN relaxation in a fixed cell, 7 runs (cell with vacuum): from 51 s (22 atoms, 50 k-points, 5 steps) to 2.8 min (88 atoms, 10 k-points, 5 steps) on 16 vCPUs, summing to 12 min.", "r²SCAN single point, 12 runs: from 32 s (22 atoms, 405 k-points) to 2.8 min (88 atoms, 24 k-points, cell with vacuum) on 16 vCPUs, summing to 14 min.", "Together these used 8.8 vCPU-hours.", "These runs were for 7 cuts of its faces together."]}}